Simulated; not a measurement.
{"formula": "BaSmCuTeSe2", "space_group": "Cmcm", "property": "refractive index and optical absorption", "method": {"name": "r²SCAN+rVV10 by independent particles, moved to HSE06's gap, without excitons, local fields, phonons or spin–orbit coupling", "program": "our DFT code", "known_error": "We have no test with 4f electrons held in the core, and in our tests on 54 other crystals with direct gaps over 1.2 eV, it missed the refractive index measured below the gap by 3% on average."}, "notes": ["If p, d or f levels of Te form a band edge, spin–orbit coupling mixes them, which can brighten a weak or forbidden transition, though not one that parity forbids, and can shrink the spread between polarisations. The 4f electrons of Sm are held in the core, so every transition from or to them is missing, and the real crystal can absorb light below these onsets.", "The onsets share the error of HSE06's gap. In our tests on 80 compounds of Cu or Ag, HSE06 missed the measured gap by 0.35 eV on average, and was usually too narrow.", "Coordinates of k are in the reciprocal axes of the conventional cell.", "The remaining notes are on the crystal's structure and ground state.", "Sm is calculated as trivalent, with its 4f electrons held in the core, so their moment and levels are left out. Its PAW file is pslibrary's, regenerated with an added f projector that was set by agreement with VASP.", "Sm's empty 4f level may really lie below the conduction band, and narrow the gap.", "r²SCAN+rVV10 puts Cu's and Ag's filled d levels too high, so such a compound's gap is typically 0.6 to 1.1 eV too narrow, and can close.", "The ground state's values with spin–orbit coupling are our DFT code's without it, plus the changes that VASP finds in r²SCAN, since our DFT code can't add it with our PAW files that hold 4f electrons in the core."], "caution": "Some of these results are doubtful; see the notes after them.", "values": {"refractive_index_at_long_wavelengths": 2.63, "electronic_permittivity": 6.91, "refractive_index_at_589_nm": 2.91, "refractive_index_at_589_nm_by_polarisation": {"along a": 2.93, "along b": 2.83, "along c": 2.96}, "birefringence_at_long_wavelengths": 0.124, "birefringence_at_589_nm": 0.139, "abbe_number": null, "onset_of_direct_absorption_at_1_per_μm_eV": 2.23, "onset_above_band_gap_eV": 0.81, "onset_of_direct_absorption_at_10_per_μm_eV": 3.25, "direct_absorption_at_589_nm_per_μm": 0.46, "efficiency_of_an_ideal_solar_cell_0.5_μm_thick_by_direct_absorption_percent": 13.1}, "structure": {"cell": {"a": 4.251, "b": 14.401, "c": 11.295}, "sites": [["Ba", "4c", 0, 0.2318, 0.25], ["Sm", "4a", 0, 0, 0], ["Cu", "4c", 0, 0.5281, 0.25], ["Te", "4c", 0, 0.9183, 0.25], ["Se", "8f", 0, 0.3719, 0.5721]], "relaxed_in": "r²SCAN+rVV10", "starting_structure": "a calculated one from the Open Quantum Materials Database"}, "ground_state": {"method": "r²SCAN+rVV10", "program": "our DFT code", "energy_above_hull_meV_per_atom": 30, "magnetic_order_without_4f_moments": "none"}, "notes_on_the_results": {"notes": ["Every transition is moved up by 0.53 eV, which makes the least direct gap 1.63 eV, as in HSE06. The band gap in HSE06 is 1.42 eV, and without phonons nothing is absorbed between the two.", "The transition across r²SCAN+rVV10's least direct gap, at the zone-boundary point k = (0, 1, 0), is weak: its Kane energy 2|p|²/m is 0.03 eV, as a mean over polarisations (0.08 along a, 0.00 along b and 0.00 along c). The first transition at that point whose mean Kane energy is 1 eV or more lies 1.72 eV higher.", "Direct absorption that is under 1 per μm, but can still matter in a thick piece, begins at the least direct gap of 1.63 eV.", "Some polarisation reaches 1 per μm at 1.84 eV, and at 2.59 eV all of them do, a spread of 0.74 eV. By axis, it is first reached at 1.84 eV along a, 2.22 eV along b and 2.59 eV along c. In between, the strongest absorption falls back to 1.0 per μm, at 2.06 eV.", "Up to 9 eV, the mean ε₂, smoothed by 0.1 eV, has peaks of 12 at 3.8 eV, 8.8 at 5.9 eV and 8.7 at 6.8 eV.", "Light of 589 nm lies above the direct gap, so the index there is the real part of a complex one, which we haven't tested and which can change fast with the wavelength. The mean index rises by 0.1949 from 656 to 486 nm, for an Abbe number of 9.8, which doesn't count, since the crystal absorbs at or near those wavelengths.", "Sunlight (AM1.5G) offers 32.1 mA/cm² above the band gap of 1.42 eV, of which a film 500 nm thick on a mirror, with no reflection at its front, absorbs 12.9 by direct transitions. With only the radiative loss of a perfect absorber with that gap, a film's efficiency would be 13.1%.", "Spin–orbit coupling, which is left out, narrows the least direct gap by an estimated 0.11 eV, and may move the onsets by as much."]}, "run_times": {"this_property": ["Our DFT code, HSE06 single point with band energies (12 atoms, 81 k-points, bands at 3 k-points): 4.0 min on 16 vCPUs (AMD EPYC).", "Our DFT code, r²SCAN+rVV10 single point with independent-particle optics (12 atoms, 81 k-points, 170 bands, k·p interpolation between the k-points): 67 s on 4 vCPUs (AMD EPYC).", "Our DFT code, r²SCAN+rVV10 single point with independent-particle optics (12 atoms, 81 k-points, 1 k-point for the optics, 40 empty bands): 28 s on 4 vCPUs (AMD EPYC).", "Together these used 71 vCPU-minutes."]}}